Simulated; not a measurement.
{"formula": "TiTe3", "space_group": "Cmcm", "property": "optical response and colour of a metal", "method": {"name": "r²SCAN+rVV10", "program": "dft", "known_error": "In our tests on 21 metals, its reflectance near 633 nm missed the measured one by 4 percentage points in the median, but by 19 to 28 in copper, TiN and AuAl₂, and in an earlier test by 38 in VN."}, "notes": ["The spectrum is that of independent particles, without local fields or spin–orbit coupling. The free electrons' damping isn't calculated, but taken as 0.1 eV. The transitions between bands are smeared by 0.1 eV, and their lifetimes, which would smooth peaks and dips, are left out.", "A reflectance is a flat surface's at normal incidence, and the colour is that of its mirror reflection in daylight. They and ε are means over polarisations. The film is free-standing and has that mean ε, and the sunlight is AM1.5G. The sphere is far smaller than the wavelength, and a value for a range is a mean over photon energy. The dip is the lowest clear local minimum from 390 to 750 nm, and its place is only rough.", "Local fields would change ε most for light polarised perpendicular to its layers.", "The lowest plasmon is taken as the first energy at which ε₁ rises through zero with an ε₂ under 2, or under 5 if that zero is sharp. The strongest peak of energy loss can lie far higher. Over 8 eV ε₁ often grazes zero, so the plasmon can be many eV wide, and another zero could have counted. Its energy hasn't been tested against measurement."], "structure": {"cell": {"a": 5.888, "b": 20.017, "c": 3.75}, "sites": [["Ti", "4c", 0, 0.1676, 0.25], ["Te", "4c", 0, 0.7264, 0.25], ["Te", "8g", 0.2367, 0.9125, 0.25]], "relaxed_in": "r²SCAN+rVV10", "starting_structure": "a calculated one from the Alexandria database"}, "values": {"unscreened_plasma_energy_of_free_electrons_eV": 3.57, "least_unscreened_plasma_energy_over_polarisations_eV": 0.73, "polarisation_of_plasmon_and_onset": "along a", "lowest_plasmon_eV": 17.27, "interband_onset_eV": null, "reflectance_percent": {"450 nm": 54, "550 nm": 47, "633 nm": 43, "650 nm": 44}, "permittivity_at_633_nm": {"ε1": 9.1, "ε2": 14}, "dip_in_reflectance": {"wavelength_nm": 640, "reflectance_percent": 43}, "interband_ε2": {"0.5 eV": 15, "0.75 eV": 16, "1 eV": 17, "1.25 eV": 16, "1.5 eV": 17, "2 eV": 14, "3 eV": 17, "5 eV": 5.0}, "colour_CIELAB": {"L*": 74, "a*": -1, "b*": -7, "C*": 7}, "sunlight_absorbed_by_an_opaque_piece_percent": 51, "daylight_through_a_10_nm_film_percent": 25, "width_of_hyperbolic_range_eV": 0.09, "absorption_of_a_small_sphere_in_water_um2_per_um3": {"400 to 700 nm": 10, "700 to 1350 nm": 4.7}, "mean_interband_ε2_from_800_to_2500_nm": 16}, "ground_state": {"method": "r²SCAN+rVV10", "program": "dft", "energy_above_hull_meV_per_atom": 45, "magnetic_order": "none"}, "notes_on_the_results": {"notes": ["The free electrons' plasma energy is 3.57 eV (5.5 along a, 0.7 along b and 2.7 along c). The plasmon is given for light polarised along a, where the crystal conducts best. That polarisation's ε₁ first rises through zero at 1.87 eV, but with an ε₂ of 20 that is too damped to count as a plasmon. The lowest zero that is sharp, or has little loss, is the plasmon at 17.27 eV.", "Up to 8 eV, the mean ε₂ of the transitions between bands has local peaks of 18 at 0.9 eV and 22 at 2.6 eV. For light polarised along a, the ε₂ of the transitions between bands is already over 1 at 0.3 eV, the lowest energy that is looked at, so no onset is given. A clear window, in which it stays under 1 just above the plasmon, is looked for only where the plasmon lies under 5 eV.", "At 633 nm, by axis, ε is 3.0 + 20i along a, 13 + 13i along b and 11 + 9.5i along c. Depending on the polarisation, it reflects 51% along a, 42% along b and 37% along c, a contrast of 14 points.", "The absorption of a small sphere of it in water has no strong, clear peak between 0.5 and 5 eV, but rises to 86 μm² per μm³ by 5 eV. The sphere's plasmon needs ε₁ near −3.5 and a small ε₂.", "From 0.3 eV, the lowest energy that is looked at, to 0.39 eV the crystal is hyperbolic: ε₁ is negative for one polarisation and positive for another, and in both larger in size than ε₂. The loss matters least at 0.30 eV, where ε is −273 + 138i along a, 25 + 16i along b and −46 + 59i along c. Its upper end is set by the positive ε₁, and just beyond it ε is 21 + 21i along b."]}, "run_times": {"this_property": ["r²SCAN+rVV10 single point with independent-particle optics (8 atoms, 320 k-points, 71 empty bands): 82 min on 4 vCPUs (AMD EPYC)."]}}